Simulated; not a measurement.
{"formula": "InAl2Ge2", "space_group": "P-3m1", "property": "relaxed structure and formation energy", "method": {"name": "r²SCAN", "program": "dft", "known_error": "On alloys and other crystals with few anions or none in our tests, it missed measured formation enthalpies by 0.05 eV per atom and volumes by 1.5% on average. Its competing phases and elements may have used any of our builds. Put on one zero, their energies agreed within 0.13 meV per atom in nine of ten, but about one magnetic run in fifty ended in another state."}, "notes": ["A learned potential took the relaxation's first steps, and DFT finished it. No distortion of lower symmetry was looked for, except any that an order of spins or orbitals brings, so the crystal may be unstable against one.", "The hull is built from a list of measured and predicted phases of these elements, in the same method. Most of those were relaxed by a learned potential and then loosely by DFT, which in a few left the potential's cell as it was.", "The states at the Fermi level are averaged over about 0.1 eV.", "Our list of phases has no other structure of this formula, so none was compared."], "values": {"formation_energy_eV_per_atom": 0.052, "energy_above_hull_meV_per_atom": 52, "cohesive_energy_eV_per_atom": 3.42, "band_gap_eV": 0.0, "states_at_fermi_level_per_eV_per_atom": 0.34, "unenhanced_sommerfeld_coefficient_mJ_per_K2_per_mol_of_atoms": 0.81, "density_g_per_cm3": 4.88, "volume_Å3_per_atom": 21.37, "magnetic_order": "none", "dimensions_of_bonding": 3, "is_polar": false, "nearest_neighbours_Å": {"Al–Ge": 2.56, "In–Ge": 3.0}, "neighbours": {"In": "6 Ge at 3.00 Å [octahedron]", "Al": "4 Ge (3 at 2.56 and 1 at 2.64 Å) and 3 Al at 2.95 Å", "Ge": "4 Al (3 at 2.56 and 1 at 2.64 Å) and 3 In at 3.00 Å"}, "shortest_distances_of_other_pairs_Å": {"In–Al": 3.63}, "lowest_mixture_of_other_formulas": [{"formula": "Al", "share_of_atoms": 0.4}, {"formula": "Ge", "share_of_atoms": 0.4}, {"formula": "In", "share_of_atoms": 0.2}], "energy_above_that_mixture_meV_per_atom": 52}, "structure": {"cell": {"a": 4.144, "c": 7.183}, "sites": [["In", "1a", 0, 0, 0], ["Al", "2d", "1/3", "2/3", 0.3804], ["Ge", "2d", "1/3", "2/3", 0.7478]], "relaxed_in": "r²SCAN", "before_relaxation": {"source": "a calculated one from the Alexandria database", "space_group": "P-3m1", "cell": {"a": 4.16, "c": 7.344}, "sites": [["In", "1a", 0, 0, 0], ["Al", "2d", "1/3", "2/3", 0.3836], ["Ge", "2d", "1/3", "2/3", 0.7483]]}}, "notes_on_the_results": {"notes": ["The formation energy is relative to tetragonal In, fcc Al and diamond Ge.", "No moments survive from a start with parallel spins."]}, "run_times": {"relaxation_and_ground_state": ["The learned potential PET-MAD, first guess at the structure, which DFT may not use (5 atoms): 11 s on 4 vCPUs (AMD EPYC).", "r²SCAN single point, 4 runs (5 atoms): from 5 s (375 k-points, light settings) to 8 s (375 k-points, spin-polarised, light settings) on 4 vCPUs (AMD EPYC), summing to 28 s.", "r²SCAN relaxation (5 atoms, 405 k-points, 5 steps): 12 s on 4 vCPUs (AMD EPYC).", "r²SCAN single point with band energies (5 atoms, 450 k-points, bands at 238 k-points): 12 s on 4 vCPUs (AMD EPYC).", "Together these used 4.2 vCPU-minutes."]}}